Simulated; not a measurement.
{"formula": "V2O3F2", "space_group": "P-1", "property": "orbital make-up of the electronic states", "method": {"name": "r²SCAN+U (U = 1 eV on V), with Löwdin's projections of the states", "program": "our DFT code", "known_error": "In our tests on eleven compounds of Cr to Ni, VASP's U, which acts on other orbitals than our DFT code's, gave the d states 1 to 9 points more of the valence edge, in one made the lowest empty state another band's, and moved the d states' centre up by up to 0.4 eV and the anion's p down by up to 0.6 in the five where those were compared, while another choice of orbitals often changes a share by 10 to 60% of itself."}, "notes": ["Our DFT code projects the states on free atoms' orbitals, made orthogonal by Löwdin's method, and our own script averages over energy, so counts and shares are approximate.", "A shell's centre is the mean energy of the middle 80% of its filled states, over all its element's atoms, and its marks are the means around their 10% and 90% points. Its count includes its share of the bonds, so a formally empty shell has one too.", "What a shell has below the lowest energy that is counted, as in the 2s bands of N, O and F, is left out, so its count can be short.", "Energies are from the valence-band top, and states are counted down to −12 eV. A shell may have gaps between its marks, so its centre is a mean and needn't be a level. Weight in a distant band can pull a mark far out, and the centre too.", "The U lowers the filled states of the shell that it acts on and raises the empty ones, so these figures depend on its size.", "The shares of the highest filled and the lowest empty state are means over any states that are degenerate with them. Those within 0.3 eV can differ, since a flatter band nearby can outweigh that state.", "The rest of the states lies in shells that aren't named, such as most elements' outer s, or in no orbital, as between the atoms. Most metals' empty p shells aren't projected on, so their neighbours' counts and shares take in part of that weight.", "The remaining notes are on the crystal's structure and ground state.", "r²SCAN+U can choose the wrong magnetic order, or give one to a crystal that really has none.", "A U can give moments to a compound with one d electron that really has none, as it does the metal SrVO₃, and VO₂, whose ions really pair."], "caution": "The crystal's structure or ground state is in some doubt; see the notes after the results.", "structure": {"cell": {"a": 4.717, "b": 5.377, "c": 6.569, "alpha": 103.1, "beta": 111.49, "gamma": 90.98}, "sites": [["V", "2i", 0.0954, 0.2179, 0.1808], ["V", "2i", 0.3432, 0.3136, 0.7814], ["O", "2i", 0.0304, 0.4656, 0.7068], ["O", "2i", 0.2106, 0.8669, 0.0773], ["O", "2i", 0.3732, 0.3784, 0.0944], ["F", "2i", 0.1722, 0.9639, 0.7035], ["F", "2i", 0.3885, 0.2403, 0.4878]], "relaxed_in": "r²SCAN+U (U = 1 eV on V)", "starting_structure": "a calculated one from the Materials Project"}, "values": {"filled_shells": {"V 3d": {"electrons_per_atom": 2.9, "centre_eV": -3.7, "lower_mark_eV": -6.3, "upper_mark_eV": -0.3}, "O 2p": {"electrons_per_atom": 4.8, "centre_eV": -4.01, "lower_mark_eV": -6.1, "upper_mark_eV": -2.2}, "F 2p": {"electrons_per_atom": 5.6, "centre_eV": -4.95, "lower_mark_eV": -6.5, "upper_mark_eV": -3.2}}, "shares_within_0.3_eV_of_the_valence_band_top_percent": {"V 3d": 75, "O 2p": 18, "F 2p": 5, "the rest": 2}, "shares_within_0.3_eV_of_the_conduction_band_bottom_percent": {"V 3d": 82, "O 2p": 13, "F 2p": 3, "the rest": 2}, "shares_of_the_highest_filled_state_percent": {"V 3d": 61, "O 2p": 33, "F 2p": 3, "the rest": 3}, "shares_of_the_lowest_empty_state_percent": {"V 3d": 85, "O 2p": 10, "F 2p": 2, "the rest": 2}, "other_spins_edge_below_the_valence_band_top_eV": 1.55, "other_spins_edge_above_the_conduction_band_bottom_eV": 0.87, "top_and_bottom_have_opposite_spins": false}, "ground_state": {"method": "r²SCAN+U", "program": "our DFT code", "energy_above_hull_meV_per_atom": 45, "magnetic_order": "ferromagnetic"}, "notes_on_the_results": {"notes": ["The remaining notes are on the crystal's structure and ground state.", "The electrons with a U may settle in several states, and this is the lowest that a search found in this cell."]}, "run_times": {"this_property": ["Our DFT code, r²SCAN+U single point with density of states (14 atoms, 210 k-points, 1,430-point k-mesh for the density of states, spin-polarised): 1.9 min on 16 vCPUs (AMD EPYC)."]}}